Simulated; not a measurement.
{"formula": "Zn2P2Se6", "space_group": "R-3", "property": "band gap", "method": {"name": "HSE06, without phonons or spin–orbit coupling, but for the values that name the coupling", "program": "dft", "known_error": "In our tests on 150 semiconductors to which it gave 1 to 4 eV, HSE06 missed the measured gap by 0.3 eV on average, and was up to about 1 eV too narrow in ionic ones."}, "notes": ["HSE06's band edges were sought on its k-mesh, at points where the ground state's bands lie at or near their edges, and where its own levels pointed to a narrower gap. So a place that symmetry doesn't fix is usually taken from those bands, and is only rough.", "Coordinates of k are in the reciprocal axes of the conventional cell."], "caution": "The crystal's structure or ground state is in some doubt; see the notes after the results.", "structure": {"cell": {"a": 6.277, "c": 20.019}, "sites": [["Zn", "6c", 0, 0, 0.1675], ["P", "6c", 0, 0, 0.4445], ["Se", "18f", 0.0035, 0.3313, 0.917]], "relaxed_in": "r²SCAN+rVV10", "starting_structure": "a calculated one from the Open Quantum Materials Database"}, "values": {"band_gap_eV": 2.22, "gap_type": "indirect", "valence_top_at": "near k = (0.67, −0.34, 0.26)", "conduction_bottom_at": "Γ", "least_direct_gap_eV": 2.5, "least_direct_gap_at": "Γ", "band_gap_with_spin_orbit_eV": 2.21}, "ground_state": {"method": "r²SCAN+rVV10", "program": "dft", "energy_above_hull_meV_per_atom": 0, "band_gap_eV": 1.67, "magnetic_order": "none"}, "notes_on_the_results": {"notes": ["The gap with spin–orbit coupling is HSE06's, less the 0.01 eV that the coupling takes from the gap in r²SCAN on this structure.", "The remaining notes are on the crystal's structure and ground state.", "Learned potentials relaxed some other structures of this formula and put them higher, and DFT didn't calculate them, so one may still be lower."]}, "run_times": {"this_property": ["HSE06 single point with band energies (10 atoms, 50 k-points, bands at 7 k-points): 30 s on 16 vCPUs (AMD EPYC).", "r²SCAN single point, 2 runs (10 atoms): 6 s (50 k-points) and 11 s (196 k-points) on 4 vCPUs (AMD EPYC).", "r²SCAN single point with band energies, 4 runs (10 atoms, 50 k-points): from 6 s (bands at 15 k-points) to 14 s (bands at 64 k-points) on 4 vCPUs (AMD EPYC), summing to 37 s.", "r²SCAN+SOC single point with band energies (10 atoms, 50 k-points, with a search for the band edges over many further k-points): 10 s on 16 vCPUs (AMD EPYC).", "Together these used 14 vCPU-minutes.", "Of these, the runs added for a study of the band edges with spin–orbit coupling (methods run: r²SCAN, r²SCAN+SOC) used 6.3 vCPU-minutes.", "A calculation may also rest on runs that weren't added for it."]}}